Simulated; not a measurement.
{"formula": "ZrGaSi", "space_group": "Cmcm", "property": "orbital make-up of the electronic states", "method": {"name": "r²SCAN, with Löwdin's projections of the states", "program": "our DFT code", "known_error": "In our tests on 61 crystals, our DFT code and VASP agreed within 0.05 eV on a centre and 1 point on a share nine times in ten, but another choice of orbitals often changes a share by 10 to 60% of itself, and typically moves a centre by 0.1 eV, or by 0.3 for an early metal's d and 0.7 for a metal's p."}, "notes": ["Our DFT code projects the states on free atoms' orbitals, made orthogonal by Löwdin's method, and our own script averages over energy, so counts and shares are approximate.", "A shell's centre is the mean energy of the middle 80% of its filled states, over all its element's atoms, and its marks are the means around their 10% and 90% points. Its count includes its share of the bonds, so a formally empty shell has one too.", "Energies are from the Fermi level, and states are counted down to −17 eV. A shell may have gaps between its marks, so its centre is a mean and needn't be a level. Weight in a distant band can pull a mark far out, and the centre too.", "Densities of states are of both spins, and are converged to about 5%, except beside narrow peaks and in dips. Those at the Fermi level are averaged over about 0.1 eV, so beside a steep edge they take in its tail.", "The rest of the states lies in shells that aren't named, such as most elements' outer s, or in no orbital, as between the atoms. Most metals' empty p shells aren't projected on, so their neighbours' counts and shares take in part of that weight."], "structure": {"cell": {"a": 3.815, "b": 14.714, "c": 3.729}, "sites": [["Zr", "4c", 0, 0.0954, 0.25], ["Ga", "4c", 0, 0.7512, 0.25], ["Si", "4c", 0, 0.443, 0.25]], "relaxed_in": "r²SCAN", "starting_structure": "a calculated one from the Alexandria database"}, "values": {"filled_shells": {"Zr 4d": {"electrons_per_atom": 3.3, "centre_eV": -2.29, "lower_mark_eV": -6.6, "upper_mark_eV": -0.4}, "Ga 4s": {"electrons_per_atom": 1.1, "centre_eV": -6.06, "lower_mark_eV": -9.2, "upper_mark_eV": -2.5}, "Ga 4p": {"electrons_per_atom": 2.1, "centre_eV": -2.98, "lower_mark_eV": -7.9, "upper_mark_eV": -0.5}, "Si 3p": {"electrons_per_atom": 2.7, "centre_eV": -3.43, "lower_mark_eV": -7.5, "upper_mark_eV": -1.4}}, "states_at_the_fermi_level_per_eV_per_atom": 0.41, "mean_states_per_eV_per_atom_in_ranges_from_the_fermi_level": {"−1.5 to 0 eV": 0.58, "−0.3 to 0 eV": 0.46, "0 to 0.3 eV": 0.38, "0 to 1.5 eV": 0.28}, "shares_at_the_fermi_level_percent": {"Zr 4d": 64, "Ga 4p": 22, "Si 3p": 7, "Ga 4s": 2, "the rest": 6}, "states_at_the_fermi_level_per_eV_per_atom_of_its_element": {"Zr 4d": 0.77, "Ga 4s": 0.022, "Ga 4p": 0.27, "Si 3p": 0.083}}, "ground_state": {"method": "r²SCAN", "program": "our DFT code", "energy_above_hull_meV_per_atom": 51, "magnetic_order": "none"}, "notes_on_the_results": {"notes": ["Within 1.5 eV of the Fermi level the density of states, per eV and atom and averaged over about 0.1 eV, is highest (0.74) at −0.95 eV. Within 1.5 eV of the Fermi level it is lowest (0.21) at +0.90 eV."]}, "run_times": {"this_property": ["Our DFT code, r²SCAN single point with density of states (6 atoms, 10×10×10 k-mesh, 18×18×18 k-mesh for the density of states): 23 s on 16 vCPUs (AMD EPYC)."]}}